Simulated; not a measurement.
{"formula": "C4H7NO4", "space_group": "C2/c", "property": "effective masses", "method": {"name": "r²SCAN+rVV10 without spin–orbit coupling or phonons, as the bare bands' conductivity masses, averaged over each edge's carriers at 300 K", "program": "The DFT code and BoltzTraP2 26.3.1"}, "notes": ["A carrier's mass is the harmonic mean over directions.", "The distance to the next band is the least at one k-point, among the states within 0.1 eV of the edge.", "Values are capped at 50 mₑ. A heavier mass is only rough, and the interpolation's noise can make it far too light.", "The remaining notes are on the crystal's structure and ground state.", "In a crystal of molecules, the gap in r²SCAN+rVV10 was typically 35 to 45% narrower than by G₀W₀ in our tests."], "structure": {"cell": {"a": 17.566, "b": 7.167, "c": 9.031, "beta": 116.58}, "sites": [["C", "8f", 0.0061, 0.2518, 0.4922], ["C", "8f", 0.0975, 0.249, 0.5216], ["C", "8f", 0.1537, 0.1327, 0.6718], ["C", "8f", 0.2447, 0.1171, 0.6923], ["H", "8f", 0.0995, 0.1907, 0.4118], ["H", "8f", 0.0932, 0.207, 0.8164], ["H", "8f", 0.1068, 0.3387, 0.154], ["H", "8f", 0.1211, 0.3919, 0.5306], ["H", "8f", 0.1283, -0.0089, 0.654], ["H", "8f", 0.1804, 0.3372, 0.8567], ["H", "8f", 0.1894, 0.1165, 0.9249], ["O", "8f", 0.0178, 0.1692, 0.9172], ["O", "8f", 0.0448, 0.3475, 0.1386], ["O", "8f", 0.1965, 0.3233, 0.1742], ["O", "8f", 0.2454, 0.4577, 0.4234], ["N", "8f", 0.1538, 0.2048, 0.8262]], "relaxed_in": "r²SCAN+rVV10", "starting_structure": "a measured one from the Crystallography Open Database"}, "values": {"electron_mass_mₑ": 3.3, "electron_masses_by_direction_mₑ": {"at 3° from c": 1.9, "along b": 2.8, "at 3° from the normal to the bc plane": 37}, "electron_density_of_states_mass_mₑ": 4.0, "effective_density_of_conduction_states_at_300_K_per_cm3": 2e+20, "conduction_bottom_at": "Γ", "distance_to_the_next_conduction_band_eV": 0.17, "hole_mass_mₑ": 3.4, "hole_masses_by_direction_mₑ": {"at 10° from a": 1.6, "at 10° from the normal to the ab plane": 4.0, "along b": "over 50"}, "hole_density_of_states_mass_mₑ": 5.7, "effective_density_of_valence_states_at_300_K_per_cm3": 3.4e+20, "valence_top_at": "Γ", "distance_to_the_next_valence_band_eV": 0.04}, "ground_state": {"method": "r²SCAN+rVV10", "program": "dft", "energy_above_hull_meV_per_atom": 108, "magnetic_order": "none"}, "notes_on_the_results": {"notes": ["Holes, whose edge lies at Γ: 1.61 mₑ at 10° from a, 3.97 at 10° from the normal to the ab plane and 53 along b, with a harmonic mean of 3.36. Their density-of-states mass, with all bands and valleys, is 5.70 mₑ. At the edge's own wavevector, the next band lies 0.21 eV lower. Among the states within 0.1 eV of the edge, that vertical distance falls to about 0.04 eV."], "on_the_method": {"known_error": "We have no test on crystals of molecules or on bands as narrow as its electrons' and holes', whose masses depend strongly on the functional, and whose real carriers often hop as small polarons."}}, "run_times": {"this_property": ["r²SCAN+rVV10 single point with band energies, 5 runs (64 atoms, 24 k-points): from 15 s (bands at 36 k-points) to 86 s (bands at 320 k-points) on 16 vCPUs (Intel Xeon), summing to 4.4 min.", "BoltzTraP2, band interpolation and Boltzmann transport (64 atoms, 13 bands, 526 irreducible k-points): 6 s on 4 vCPUs (AMD EPYC).", "Together these used 70 vCPU-minutes."]}}